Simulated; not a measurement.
{"series": "On InF₃(01-12), Si(CH₃)₃L hands one L to one In atom, and leaves with one of the surface's halogen atoms", "what_changes": "the ligand L", "about": "These values are gathered from the members' own records, and the series may have further members that aren't given here. A pair of members is compared in the methods that have both. The methods disagree on it if two put it in opposite orders, each by more than any stated margin, and it's otherwise too close to tell if one is within that margin. Signs are counted likewise. A percentage is null where the mean size is within the margin. Agreement between methods doesn't show that they're right.", "quantities": [{"quantity": "the barrier from the lowest earlier minimum on the surface to the saddle, in eV", "methods_and_checks": ["A model of a step in thermal atomic layer etching. Materials and reagents are varied systematically, so this pair needn't be a known or workable etch. A star marks what is bound to the surface. Each gas is the one written molecule, though some would condense or form dimers, as those of Al and Ga do strongly. Plane-wave PAW DFT on slabs in the DFT code, with no zero-point terms. A learned potential proposed the structures, r²SCAN+rVV10 converged them, and any other method is a single point on those. This sort missed our check against the temperatures at which chlorosilanes begin to exchange Cl for F on fluoride powders, which tests only an order. Over 14 cases, the path's highest point over the free reagent in r²SCAN+rVV10 put 16 of 22 like pairs (73%) in the measured order, where the mark was 75% and chance gives 50%. No other reagent or sort of surface was tested. Si(CH₃)₄, which doesn't react, lay above SiCl₄ on 5 of the 5 fluorides that have both values, where the mark was 5 of 6. No single step's measured barrier was found. RPBE has no dispersion term, so can put a state that dispersion binds, as it does a large adsorbed molecule, far too high. The methods' agreement is therefore also counted without it. A search with twice the effort and another seed led DFT to a highest saddle or a product over 0.1 eV lower in 8 of 28 repeated cases (by up to 1.19 eV), and to another sort of outcome in 3. On bare oxides alone, it found a lower one in 4 of 7. "], "members": [{"member": "CH₃", "note": "F* + Si(CH₃)₄ → CH₃* + SiF(CH₃)₃. Si goes to a bridging F of the same In atom. Its own record lists a doubt.", "r²SCAN+rVV10": 0.87, "HSE06-D3(BJ)": 0.89, "rev-vdW-DF2": 0.75, "RPBE": 1.03, "ωB97M-V": 0.89}, {"member": "Cl", "note": "F* + SiCl(CH₃)₃ → Cl* + SiF(CH₃)₃. Si goes to a bridging F of the same In atom.", "r²SCAN+rVV10": 0.29, "HSE06-D3(BJ)": 0.26, "rev-vdW-DF2": 0.26, "RPBE": 0.42, "ωB97M-V": 0.28}, {"member": "NMe₂", "note": "F* + Si(CH₃)₃(NMe₂) → NMe₂* + SiF(CH₃)₃. NMe₂ is dimethylamide. Si goes to a bridging F of the same In atom. Its own record lists a doubt.", "r²SCAN+rVV10": 0.88, "HSE06-D3(BJ)": 0.85, "rev-vdW-DF2": 0.81, "RPBE": 0.87}], "agreement": {"margin": 0.03, "all methods but RPBE": {"on_each_member's_sign": {"agree": 3, "disagree": 0}, "on_each_pair's_order": {"agree": 2, "disagree": 1}}, "all methods": {"on_each_member's_sign": {"agree": 3, "disagree": 0}, "on_each_pair's_order": {"agree": 2, "disagree": 1}}, "HSE06-D3(BJ) against r²SCAN+rVV10": {"on_each_member's_sign": {"agree": 3, "disagree": 0}, "on_each_pair's_order": {"agree": 2, "disagree": 0, "too_close_to_tell": 1}, "mean_difference": -0.0133, "mean_absolute_difference_as_percent_of_the_mean_size": 3.9, "mean_absolute_difference_in_changes_between_members_as_percent_of_their_mean_size": 8.5}, "rev-vdW-DF2 against r²SCAN+rVV10": {"on_each_member's_sign": {"agree": 3, "disagree": 0}, "on_each_pair's_order": {"agree": 2, "disagree": 0, "too_close_to_tell": 1}, "mean_difference": -0.0733, "mean_absolute_difference_as_percent_of_the_mean_size": 10.8, "mean_absolute_difference_in_changes_between_members_as_percent_of_their_mean_size": 15.3}, "ωB97M-V against r²SCAN+rVV10": {"on_each_member's_sign": {"agree": 2, "disagree": 0}, "on_each_pair's_order": {"agree": 1, "disagree": 0}, "mean_difference": 0.005, "mean_absolute_difference_as_percent_of_the_mean_size": 2.6, "mean_absolute_difference_in_changes_between_members_as_percent_of_their_mean_size": 5.2}, "RPBE against r²SCAN+rVV10": {"on_each_member's_sign": {"agree": 3, "disagree": 0}, "on_each_pair's_order": {"agree": 2, "disagree": 0, "too_close_to_tell": 1}, "mean_difference": 0.0933, "mean_absolute_difference_as_percent_of_the_mean_size": 14.7, "mean_absolute_difference_in_changes_between_members_as_percent_of_their_mean_size": 28.8}}}, {"quantity": "the largest rise on the whole way from the reactants to the products, any desorption included, in eV", "methods_and_checks": ["A model of a step in thermal atomic layer etching. Materials and reagents are varied systematically, so this pair needn't be a known or workable etch. A star marks what is bound to the surface. Each gas is the one written molecule, though some would condense or form dimers, as those of Al and Ga do strongly. Plane-wave PAW DFT on slabs in the DFT code, with no zero-point terms. A learned potential proposed the structures, r²SCAN+rVV10 converged them, and any other method is a single point on those. This sort missed our check against the temperatures at which chlorosilanes begin to exchange Cl for F on fluoride powders, which tests only an order. Over 14 cases, the path's highest point over the free reagent in r²SCAN+rVV10 put 16 of 22 like pairs (73%) in the measured order, where the mark was 75% and chance gives 50%. No other reagent or sort of surface was tested. Si(CH₃)₄, which doesn't react, lay above SiCl₄ on 5 of the 5 fluorides that have both values, where the mark was 5 of 6. No single step's measured barrier was found. RPBE has no dispersion term, so can put a state that dispersion binds, as it does a large adsorbed molecule, far too high. The methods' agreement is therefore also counted without it. A search with twice the effort and another seed led DFT to a highest saddle or a product over 0.1 eV lower in 8 of 28 repeated cases (by up to 1.19 eV), and to another sort of outcome in 3. On bare oxides alone, it found a lower one in 4 of 7. "], "members": [{"member": "CH₃", "note": "F* + Si(CH₃)₄ → CH₃* + SiF(CH₃)₃. Si goes to a bridging F of the same In atom. Its own record lists a doubt.", "r²SCAN+rVV10": 1.05, "HSE06-D3(BJ)": 0.98, "rev-vdW-DF2": 0.85, "RPBE": 1.32, "ωB97M-V": 1.03}, {"member": "Cl", "note": "F* + SiCl(CH₃)₃ → Cl* + SiF(CH₃)₃. Si goes to a bridging F of the same In atom. In r²SCAN+rVV10 it is the leaving molecule's desorption (with any later settling of the surface), after the exchange, from the most strongly bound state that a separate search found, into which no path was calculated. Along the path alone it's 0.58 eV.", "r²SCAN+rVV10": 0.73, "HSE06-D3(BJ)": 0.65, "rev-vdW-DF2": 0.54, "RPBE": 0.75, "ωB97M-V": 0.7}, {"member": "NMe₂", "note": "F* + Si(CH₃)₃(NMe₂) → NMe₂* + SiF(CH₃)₃. NMe₂ is dimethylamide. Si goes to a bridging F of the same In atom. A rearrangement probably hides the desorption's cost, so it may be far too low. Its own record lists a doubt.", "r²SCAN+rVV10": 0.88, "HSE06-D3(BJ)": 0.85, "rev-vdW-DF2": 0.81, "RPBE": 1.35}], "agreement": {"margin": 0.03, "all methods but RPBE": {"on_each_member's_sign": {"agree": 3, "disagree": 0}, "on_each_pair's_order": {"agree": 3, "disagree": 0}}, "all methods": {"on_each_member's_sign": {"agree": 3, "disagree": 0}, "on_each_pair's_order": {"agree": 2, "disagree": 0, "too_close_to_tell": 1}}, "HSE06-D3(BJ) against r²SCAN+rVV10": {"on_each_member's_sign": {"agree": 3, "disagree": 0}, "on_each_pair's_order": {"agree": 3, "disagree": 0}, "mean_difference": -0.06, "mean_absolute_difference_as_percent_of_the_mean_size": 6.8, "mean_absolute_difference_in_changes_between_members_as_percent_of_their_mean_size": 15.6}, "rev-vdW-DF2 against r²SCAN+rVV10": {"on_each_member's_sign": {"agree": 3, "disagree": 0}, "on_each_pair's_order": {"agree": 3, "disagree": 0}, "mean_difference": -0.153, "mean_absolute_difference_as_percent_of_the_mean_size": 17.3, "mean_absolute_difference_in_changes_between_members_as_percent_of_their_mean_size": 40.6}, "ωB97M-V against r²SCAN+rVV10": {"on_each_member's_sign": {"agree": 2, "disagree": 0}, "on_each_pair's_order": {"agree": 1, "disagree": 0}, "mean_difference": -0.025, "mean_absolute_difference_as_percent_of_the_mean_size": 2.8, "mean_absolute_difference_in_changes_between_members_as_percent_of_their_mean_size": 3.1}, "RPBE against r²SCAN+rVV10": {"on_each_member's_sign": {"agree": 3, "disagree": 0}, "on_each_pair's_order": {"agree": 2, "disagree": 0, "too_close_to_tell": 1}, "mean_difference": 0.253, "mean_absolute_difference_as_percent_of_the_mean_size": 28.6, "mean_absolute_difference_in_changes_between_members_as_percent_of_their_mean_size": 140.6}}}, {"quantity": "the saddle's energy from the gas, in eV", "methods_and_checks": ["A model of a step in thermal atomic layer etching. Materials and reagents are varied systematically, so this pair needn't be a known or workable etch. A star marks what is bound to the surface. Each gas is the one written molecule, though some would condense or form dimers, as those of Al and Ga do strongly. Plane-wave PAW DFT on slabs in the DFT code, with no zero-point terms. A learned potential proposed the structures, r²SCAN+rVV10 converged them, and any other method is a single point on those. This sort missed our check against the temperatures at which chlorosilanes begin to exchange Cl for F on fluoride powders, which tests only an order. Over 14 cases, the path's highest point over the free reagent in r²SCAN+rVV10 put 16 of 22 like pairs (73%) in the measured order, where the mark was 75% and chance gives 50%. No other reagent or sort of surface was tested. Si(CH₃)₄, which doesn't react, lay above SiCl₄ on 5 of the 5 fluorides that have both values, where the mark was 5 of 6. No single step's measured barrier was found. RPBE has no dispersion term, so can put a state that dispersion binds, as it does a large adsorbed molecule, far too high. The methods' agreement is therefore also counted without it. A search with twice the effort and another seed led DFT to a highest saddle or a product over 0.1 eV lower in 8 of 28 repeated cases (by up to 1.19 eV), and to another sort of outcome in 3. On bare oxides alone, it found a lower one in 4 of 7. "], "members": [{"member": "CH₃", "note": "F* + Si(CH₃)₄ → CH₃* + SiF(CH₃)₃. Si goes to a bridging F of the same In atom. Its own record lists a doubt.", "r²SCAN+rVV10": 0.43, "HSE06-D3(BJ)": 0.45, "rev-vdW-DF2": 0.42, "RPBE": 1.32, "ωB97M-V": 0.48}, {"member": "Cl", "note": "F* + SiCl(CH₃)₃ → Cl* + SiF(CH₃)₃. Si goes to a bridging F of the same In atom.", "r²SCAN+rVV10": -0.2, "HSE06-D3(BJ)": -0.18, "rev-vdW-DF2": -0.12, "RPBE": 0.75, "ωB97M-V": -0.18}, {"member": "NMe₂", "note": "F* + Si(CH₃)₃(NMe₂) → NMe₂* + SiF(CH₃)₃. NMe₂ is dimethylamide. Si goes to a bridging F of the same In atom. Its own record lists a doubt.", "r²SCAN+rVV10": -0.25, "HSE06-D3(BJ)": -0.12, "rev-vdW-DF2": -0.09, "RPBE": 1.35}], "agreement": {"margin": 0.03, "all methods but RPBE": {"on_each_member's_sign": {"agree": 3, "disagree": 0}, "on_each_pair's_order": {"agree": 2, "disagree": 1}}, "all methods": {"on_each_member's_sign": {"agree": 1, "disagree": 2}, "on_each_pair's_order": {"agree": 1, "disagree": 1, "too_close_to_tell": 1}}, "HSE06-D3(BJ) against r²SCAN+rVV10": {"on_each_member's_sign": {"agree": 3, "disagree": 0}, "on_each_pair's_order": {"agree": 2, "disagree": 1}, "mean_difference": 0.0567, "mean_absolute_difference_as_percent_of_the_mean_size": 19.3, "mean_absolute_difference_in_changes_between_members_as_percent_of_their_mean_size": 16.2}, "rev-vdW-DF2 against r²SCAN+rVV10": {"on_each_member's_sign": {"agree": 3, "disagree": 0}, "on_each_pair's_order": {"agree": 2, "disagree": 0, "too_close_to_tell": 1}, "mean_difference": 0.0767, "mean_absolute_difference_as_percent_of_the_mean_size": 28.4, "mean_absolute_difference_in_changes_between_members_as_percent_of_their_mean_size": 25.0}, "ωB97M-V against r²SCAN+rVV10": {"on_each_member's_sign": {"agree": 2, "disagree": 0}, "on_each_pair's_order": {"agree": 1, "disagree": 0}, "mean_difference": 0.035, "mean_absolute_difference_as_percent_of_the_mean_size": 11.1, "mean_absolute_difference_in_changes_between_members_as_percent_of_their_mean_size": 4.8}, "RPBE against r²SCAN+rVV10": {"on_each_member's_sign": {"agree": 1, "disagree": 2}, "on_each_pair's_order": {"agree": 1, "disagree": 1, "too_close_to_tell": 1}, "mean_difference": 1.15, "mean_absolute_difference_as_percent_of_the_mean_size": 390.9, "mean_absolute_difference_in_changes_between_members_as_percent_of_their_mean_size": 104.4}}}, {"quantity": "the adsorption energy, in eV", "methods_and_checks": ["A model of a step in thermal atomic layer etching. Materials and reagents are varied systematically, so this pair needn't be a known or workable etch. A star marks what is bound to the surface. Each gas is the one written molecule, though some would condense or form dimers, as those of Al and Ga do strongly. Plane-wave PAW DFT on slabs in the DFT code, with no zero-point terms. A learned potential proposed the structures, r²SCAN+rVV10 converged them, and any other method is a single point on those. This sort missed our check against the temperatures at which chlorosilanes begin to exchange Cl for F on fluoride powders, which tests only an order. Over 14 cases, the path's highest point over the free reagent in r²SCAN+rVV10 put 16 of 22 like pairs (73%) in the measured order, where the mark was 75% and chance gives 50%. No other reagent or sort of surface was tested. Si(CH₃)₄, which doesn't react, lay above SiCl₄ on 5 of the 5 fluorides that have both values, where the mark was 5 of 6. No single step's measured barrier was found. RPBE has no dispersion term, so can put a state that dispersion binds, as it does a large adsorbed molecule, far too high. The methods' agreement is therefore also counted without it. A search with twice the effort and another seed led DFT to a highest saddle or a product over 0.1 eV lower in 8 of 28 repeated cases (by up to 1.19 eV), and to another sort of outcome in 3. On bare oxides alone, it found a lower one in 4 of 7. "], "members": [{"member": "CH₃", "note": "F* + Si(CH₃)₄ → CH₃* + SiF(CH₃)₃. Its own record lists a doubt.", "r²SCAN+rVV10": -0.44, "HSE06-D3(BJ)": -0.43, "rev-vdW-DF2": -0.33, "RPBE": 0.29, "ωB97M-V": -0.41}, {"member": "Cl", "note": "F* + SiCl(CH₃)₃ → Cl* + SiF(CH₃)₃.", "r²SCAN+rVV10": -0.48, "HSE06-D3(BJ)": -0.44, "rev-vdW-DF2": -0.37, "RPBE": 0.33, "ωB97M-V": -0.46}, {"member": "NMe₂", "note": "F* + Si(CH₃)₃(NMe₂) → NMe₂* + SiF(CH₃)₃. NMe₂ is dimethylamide. Its own record lists a doubt.", "r²SCAN+rVV10": -1.13, "HSE06-D3(BJ)": -0.97, "rev-vdW-DF2": -0.9, "RPBE": 0.48}], "agreement": {"margin": 0.03, "all methods but RPBE": {"on_each_member's_sign": {"agree": 3, "disagree": 0}, "on_each_pair's_order": {"agree": 2, "disagree": 0, "too_close_to_tell": 1}}, "all methods": {"on_each_member's_sign": {"agree": 0, "disagree": 3}, "on_each_pair's_order": {"agree": 0, "disagree": 3}}, "HSE06-D3(BJ) against r²SCAN+rVV10": {"on_each_member's_sign": {"agree": 3, "disagree": 0}, "on_each_pair's_order": {"agree": 2, "disagree": 0, "too_close_to_tell": 1}, "mean_difference": 0.07, "mean_absolute_difference_as_percent_of_the_mean_size": 10.2, "mean_absolute_difference_in_changes_between_members_as_percent_of_their_mean_size": 21.7}, "rev-vdW-DF2 against r²SCAN+rVV10": {"on_each_member's_sign": {"agree": 3, "disagree": 0}, "on_each_pair's_order": {"agree": 3, "disagree": 0}, "mean_difference": 0.15, "mean_absolute_difference_as_percent_of_the_mean_size": 22.0, "mean_absolute_difference_in_changes_between_members_as_percent_of_their_mean_size": 17.4}, "ωB97M-V against r²SCAN+rVV10": {"on_each_member's_sign": {"agree": 2, "disagree": 0}, "on_each_pair's_order": {"agree": 1, "disagree": 0}, "mean_difference": 0.025, "mean_absolute_difference_as_percent_of_the_mean_size": 5.4, "mean_absolute_difference_in_changes_between_members_as_percent_of_their_mean_size": 25.0}, "RPBE against r²SCAN+rVV10": {"on_each_member's_sign": {"agree": 0, "disagree": 3}, "on_each_pair's_order": {"agree": 0, "disagree": 3}, "mean_difference": 1.05, "mean_absolute_difference_as_percent_of_the_mean_size": 153.7, "mean_absolute_difference_in_changes_between_members_as_percent_of_their_mean_size": 127.5}}}, {"quantity": "the reaction energy, in eV", "methods_and_checks": ["A model of a step in thermal atomic layer etching. Materials and reagents are varied systematically, so this pair needn't be a known or workable etch. A star marks what is bound to the surface. Each gas is the one written molecule, though some would condense or form dimers, as those of Al and Ga do strongly. Plane-wave PAW DFT on slabs in the DFT code, with no zero-point terms. A learned potential proposed the structures, r²SCAN+rVV10 converged them, and any other method is a single point on those. This sort missed our check against the temperatures at which chlorosilanes begin to exchange Cl for F on fluoride powders, which tests only an order. Over 14 cases, the path's highest point over the free reagent in r²SCAN+rVV10 put 16 of 22 like pairs (73%) in the measured order, where the mark was 75% and chance gives 50%. No other reagent or sort of surface was tested. Si(CH₃)₄, which doesn't react, lay above SiCl₄ on 5 of the 5 fluorides that have both values, where the mark was 5 of 6. No single step's measured barrier was found. RPBE has no dispersion term, so can put a state that dispersion binds, as it does a large adsorbed molecule, far too high. The methods' agreement is therefore also counted without it. A search with twice the effort and another seed led DFT to a highest saddle or a product over 0.1 eV lower in 8 of 28 repeated cases (by up to 1.19 eV), and to another sort of outcome in 3. On bare oxides alone, it found a lower one in 4 of 7. "], "members": [{"member": "CH₃", "note": "F* + Si(CH₃)₄ → CH₃* + SiF(CH₃)₃. Its own record lists a doubt.", "r²SCAN+rVV10": -0.01, "HSE06-D3(BJ)": -0.09, "rev-vdW-DF2": -0.24, "RPBE": -0.17, "ωB97M-V": -0.03}, {"member": "Cl", "note": "F* + SiCl(CH₃)₃ → Cl* + SiF(CH₃)₃.", "r²SCAN+rVV10": -0.71, "HSE06-D3(BJ)": -0.74, "rev-vdW-DF2": -0.71, "RPBE": -0.56, "ωB97M-V": -0.71}, {"member": "NMe₂", "note": "F* + Si(CH₃)₃(NMe₂) → NMe₂* + SiF(CH₃)₃. NMe₂ is dimethylamide. Its own record lists a doubt.", "r²SCAN+rVV10": -0.83, "HSE06-D3(BJ)": -0.81, "rev-vdW-DF2": -0.84, "RPBE": -0.39}], "agreement": {"margin": 0.03, "all methods but RPBE": {"on_each_member's_sign": {"agree": 2, "disagree": 0, "too_close_to_tell": 1}, "on_each_pair's_order": {"agree": 3, "disagree": 0}}, "all methods": {"on_each_member's_sign": {"agree": 2, "disagree": 0, "too_close_to_tell": 1}, "on_each_pair's_order": {"agree": 2, "disagree": 1}}, "HSE06-D3(BJ) against r²SCAN+rVV10": {"on_each_member's_sign": {"agree": 2, "disagree": 0, "too_close_to_tell": 1}, "on_each_pair's_order": {"agree": 3, "disagree": 0}, "mean_difference": -0.03, "mean_absolute_difference_as_percent_of_the_mean_size": 8.4, "mean_absolute_difference_in_changes_between_members_as_percent_of_their_mean_size": 12.2}, "rev-vdW-DF2 against r²SCAN+rVV10": {"on_each_member's_sign": {"agree": 2, "disagree": 0, "too_close_to_tell": 1}, "on_each_pair's_order": {"agree": 3, "disagree": 0}, "mean_difference": -0.08, "mean_absolute_difference_as_percent_of_the_mean_size": 15.5, "mean_absolute_difference_in_changes_between_members_as_percent_of_their_mean_size": 28.0}, "ωB97M-V against r²SCAN+rVV10": {"on_each_member's_sign": {"agree": 1, "disagree": 0, "too_close_to_tell": 1}, "on_each_pair's_order": {"agree": 1, "disagree": 0}, "mean_difference": -0.01, "mean_absolute_difference_as_percent_of_the_mean_size": 2.8, "mean_absolute_difference_in_changes_between_members_as_percent_of_their_mean_size": 2.9}, "RPBE against r²SCAN+rVV10": {"on_each_member's_sign": {"agree": 2, "disagree": 0, "too_close_to_tell": 1}, "on_each_pair's_order": {"agree": 2, "disagree": 1}, "mean_difference": 0.143, "mean_absolute_difference_as_percent_of_the_mean_size": 48.4, "mean_absolute_difference_in_changes_between_members_as_percent_of_their_mean_size": 73.2}}}]}